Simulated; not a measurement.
{"formula": "NdFeO3", "space_group": "Pnma", "property": "relaxed structure and ground state", "method": {"name": "vdW-DF3-opt2", "program": "VASP 6.6.1", "in_general": "The crystal is relaxed with density functional theory in VASP, a plane-wave PAW code, using vdW-DF3-opt2, a nonlocal van der Waals functional, with spin. DFT starts from a learned potential's guess (PET-MAD or PET-OMat) where that lies near the starting structure, and from the starting structure too where the guess goes far. A few collinear magnetic orders are tried wherever a moment survives, and the relaxation keeps the starting symmetry unless such an order lowers it. All this is at 0 K, for perfectly ordered crystals, without zero-point energy, spin–orbit coupling or a Hubbard U. VASP gives the energies, forces and stresses, and our own optimiser moves the atoms and the cell, with the stress corrected for the finite cutoff.", "caveats": ["Holding 4f in the core can leave false steps in formation energy against La and Lu, which keep it in the valence. We haven't measured them in vdW-DF3-opt2. A frozen 4f shell overstates the lanthanides' contraction. In our r²SCAN tests against measured cells, insulators' volumes were typically 2% too large with Pr or Nd and 1 to 2% too small with Dy to Tm, against 0.5% too large with Y, La or Lu.", "This functional's exchange is a GGA's, which makes a magnetic insulator's gap far too narrow, or closes it. In our test rev-vdW-DF2 gave NiCl₂ 1.0 eV, where HSE06 gave 4.2.", "Our PAW files hold the 4f electrons of Nd in the core, as those of a trivalent ion, so its 4f moments and levels are left out unless a method treats that shell by name."]}, "notes": ["Nd is calculated as trivalent, with its 4f electrons held in the core, so their moment and levels are left out.", "Holding 4f in the core can leave false steps in formation energy against La and Lu, which keep it in the valence. We haven't measured them in vdW-DF3-opt2. A frozen 4f shell overstates the lanthanides' contraction. In our r²SCAN tests against measured cells, insulators' volumes were typically 2% too large with Pr or Nd and 1 to 2% too small with Dy to Tm, against 0.5% too large with Y, La or Lu.", "This functional's exchange is a GGA's, which makes a magnetic insulator's gap far too narrow, or closes it. In our test rev-vdW-DF2 gave NiCl₂ 1.0 eV, where HSE06 gave 4.2."], "structure": {"cell": {"a": 5.639, "b": 7.732, "c": 5.42}, "sites": [["Nd", "4c", 0.0576, 0.25, 0.4861], ["Fe", "4a", 0, 0, 0], ["O", "4c", 0.476, 0.25, 0.5881], ["O", "8d", 0.2038, 0.5467, 0.7038]], "relaxed_in": "vdW-DF3-opt2", "starting_structure": "a measured one from the Crystallography Open Database", "before_relaxation": {"space_group": "Pnma", "cell": {"a": 5.589, "b": 7.762, "c": 5.449}, "sites": [["Nd", "4c", 0.0491, 0.25, 0.4891], ["Fe", "4a", 0, 0, 0], ["O", "4c", 0.476, 0.25, 0.5866], ["O", "8d", 0.2051, 0.5459, 0.7045]]}}, "values": {"volume_Å3_per_atom": 11.81, "density_g_per_cm3": 6.97, "formation_energy_eV_per_atom": -2.575, "band_gap_eV": 0.52, "least_direct_gap_eV": 0.52, "magnetic_order_without_4f_moments": "antiferromagnetic", "net_spin_moment_without_4f_moments_μB_per_formula_unit": 0.0, "largest_atomic_spin_moment_without_4f_moments_μB": 3.51}, "measured": ["Measured at 293 K: a = 5.589 Å, b = 7.762 Å and c = 5.449 Å (Streltsov and Ishizawa, Acta Crystallographica B, 1999; COD 2003124). The relaxed volume is the same. In the measured cell, the relaxed fractional coordinates put every atom within 0.05 Å of its measured place."], "notes_on_the_results": {"notes": ["Relaxed NdFeO₃: space group Pnma, 20 atoms in the primitive cell, 11.81 Å³ per atom, 6.97 g/cm³", "Neighbours: Nd has 8 O at 2.35 to 2.71 Å [1 more O at 3.15 Å]. Fe has 6 O (2 at 2.00, 2 at 2.01 and 2 at 2.03 Å) [FeO₆ octahedron]. O1 has 2 Fe at 2.00 Å (151° apart) and 2 Nd at 2.35 and 2.42 Å. O2 has 2 Fe at 2.01 and 2.03 Å (151° apart) and 3 Nd (1 at 2.39, 1 at 2.57 and 1 at 2.71 Å). The shortest Nd–Fe distance is 3.16 Å, Nd–Nd 3.81 Å and Fe–Fe 3.87 Å.", "Formation energy: −2.575 eV per atom, from double hcp Nd (space group P6_3/mmc), ferromagnetic bcc Fe (space group Im-3m) and O₂ molecules.", "Magnetism: antiferromagnetic, with no net moment. Spins are opposed in all of the Fe–Fe pairs at 3.87 Å and in all at 3.91 Å. The spins form alternating (110) layers, 2.3 Å apart. The pairs that O bridges at over 140° are Fe–O–Fe at 3.87 Å (151°) and 3.91 Å (151°), all opposed. The moments within atomic spheres, whose radii are about 0.4 of each atom's shortest bond and so grow with it, are Fe ±3.51 μB. Nd's 4f moment is left out, since its 4f electrons are held in the core.", "This is the lowest state found from 30 collinear starts. On one structure close to the final one, rougher runs with fewer k-points give the states these energies in meV per Fe, by the share of Fe–Fe pairs that are opposed: this order (all at 3.87 Å and all at 3.91 Å), −143; none at 3.87 Å and all at 3.91 Å, −53; none at 3.87 Å and half at 3.91 Å, −8.6; half at 3.87 Å and half at 3.91 Å, −3.4; parallel, 0. With each relaxed and with the full k-points, this state lies 58 meV per Fe below parallel spins. The list leaves out further states, from +1.7 up. In the list, the states at −53, −8.6, −3.4 and 0 are metals.", "Band gap (vdW-DF3-opt2): 0.52 eV, direct, at the zone-boundary point k = (0, 0.5, 0.5). Here k is in the reciprocal axes of the conventional cell."]}, "run_times": {"this_calculation": ["The learned potential PET-OMat, first guess at the structure, which DFT may not use (20 atoms): 13 s on 4 vCPUs (AMD EPYC).", "VASP, vdW-DF3-opt2 single point, 38 runs: from 72 s (20 atoms, 24 k-points, spin-polarised, light settings) to 54 min (80 atoms, 16 k-points, spin-polarised, light settings) on 32 vCPUs, summing to 4.4 h.", "The learned potential PET-OMat, finite-difference Hessian to precondition DFT's relaxation, 8 runs: from 9 s (20 atoms) to 20 s (40 atoms) on 4 vCPUs, summing to 2.2 min.", "VASP, vdW-DF3-opt2 relaxation, 8 runs (spin-polarised): from 8.8 min (20 atoms, 54 k-points, 6 steps) to 3.8 h (40 atoms, 36 k-points, 16 steps) on 32 vCPUs, summing to 8.7 h.", "VASP, vdW-DF3-opt2 single point with band energies (20 atoms, 96 k-points, bands at 181 k-points, spin-polarised): 27 min on 32 vCPUs (AMD EPYC).", "Together these used 434 vCPU-hours."]}}